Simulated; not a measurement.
{"molecule": "Pt(OAc)", "what": "How (acetato)platinum ionises, takes up an electron and breaks into ions, in the gas", "formula": "C2H3O2Pt", "ligands": {"OAc": "acetato"}, "about": "Each species is calculated as one molecule in vacuum, in its lowest form found. Molecules are chosen to fill series, and some have never been made.", "series": ["The ions of M(OAc), in the gas", "The ions of PtX, in the gas", "Ions by the loss of OAc from M(OAc), in the gas", "Ions by the loss of X from PtX, in the gas"], "method": {"program": "PySCF 2.15.1, with density fitting. Our own code converges most of its orbitals, by direct minimisation, moves the atoms, and does some of its sums in a faster order.", "structures": "Relaxed in ωB97X-D3(BJ) and def2-TZVP (def2-SVP on C and H past 12 atoms), with core potentials beyond Kr, and with diffuse s and p functions for an anion. Differences of its forces gave the harmonic vibrations. Hirshfeld's charges and spins rest on spherical, spin-restricted Hartree–Fock atoms in their ground configurations, with fractional fillings.", "search": "A neutral's shapes, conformers and spins were searched with the learned potential OrbMol-v2, and then with DFT. Each ion was relaxed in its likely spins, first in def2-SVP, from the neutral's structure, from forms that the potential proposed and, with up to 8 atoms, from stretched and bent ones. It's the lowest form that any start reached, even if its bonds changed. Other isomers weren't searched for, and may lie lower.", "energies": "Differences of single points on those structures, with all electrons and scalar relativity (X2C), in x2c-TZVPPall with diffuse s, p and d functions (on H, x2c-TZVPall with a diffuse s). Each electronic state is the lowest found in ωB97X-D3(BJ), and the other methods start from it. Open shells are unrestricted, and so is a singlet where that was found to lower it. The main method is ωB97M-V, whose VV10 term is added after convergence, and B2GP-PLYP is a double hybrid. Each species has the spin that is lowest in ωB97M-V, unless all three other functionals put another lower. PBE0, and r²SCAN more so, tend to spread a hole or an extra electron too widely, which makes such ions too stable. An anion counts only if it holds its electron, in ωB97M-V and at its own structure, since the energy of one that doesn't depends on the basis.", "CCSD(T)": "On BHandHLYP's determinant of the same state, in x2c-QZVPPall with diffuse s to f functions (on H, x2c-TZVPPall with diffuse s and p). The empty orbitals are cut to the natural ones with fillings over about 10⁻⁴, and MP2 adds the rest. The valence is correlated, with the outer core of groups 1 to 12 and the filled d shell of groups 13 and 14. It isn't extrapolated to a complete basis.", "shared_terms": "Every method's value includes the same spin–orbit shift, from two-component X2C with Boettger's screening, in a split-valence basis, with 30% exact and 70% non-collinear Slater exchange, whose spin part is scaled where a transition metal's spin would otherwise change. In tests that scaling itself lowered a state by up to 0.14 eV (2% of an ionisation energy), and which states had it isn't recorded. The shift can also miss much of a degenerate level's lowering, which matters most in small radicals of heavy metals. Adiabatic values and thresholds are for 0 K, with the same unscaled zero-point energies. Vertical ones have none. An affinity is positive where the anion lies below the neutral.", "neutrals_whose_search_was_refined_in_PBE0-D3(BJ)_in_dft": ["Pt(OAc)", "OAc"]}, "checks_against_measurements": ["On 24 measured vertical ionisation energies of transition metals' compounds (d⁰ and d¹⁰ halides and oxides, metallocenes and two carbonyls), ωB97M-V is off by a mean of 0.22 eV (2.3%), which passes the limit of 5% that was set beforehand, as do its trends. It had no case like this one, so this counts as unchecked.", "On 23 measured adiabatic ionisation energies of transition metals' compounds (small oxides, carbonyls, Cp compounds and three monofluorides), ωB97M-V is off by a mean of 0.22 eV (2.9%), which passes the limit of 5% that was set beforehand, as do its trends. It had no case like this one, so this counts as unchecked.", "On 36 measured adiabatic electron affinities of transition metals' compounds (mostly oxides and carbonyls, with only two halides), ωB97M-V is off by a mean of 0.20 eV (9.8%), which passes the limit of 12% that was set beforehand, as do its trends. It had no case like this one, so this counts as unchecked.", "On 14 measured vertical detachment energies (two thirds of them of metal halides' closed-shell anions), ωB97M-V is off by a mean of 0.13 eV (2.7%), but that is too few to judge. It gave no value for 1 more. Its mean signed error is -2.0%, and its largest is 0.22 eV. Its differences between related molecules are 17% off, and 5 of the 5 that are clearly not zero have the right sign. The other methods' mean errors are PBE0-D3(BJ) 11.1% on 14, r²SCAN-D4 15.0% on 14, B2GP-PLYP-D3(BJ) 5.4% on 14, CCSD(T) 1.2% on 14.", "On 16 measured thresholds of dissociative ionisation (of halomethanes, three hydrides and three carbonyls), ωB97M-V is off by a mean of 0.25 eV (2.1%), which passes the limit of 3% that was set beforehand, as do its trends. It had no case like this one, so this counts as unchecked.", "Vertical affinities and the other thresholds have no check of their own."], "check_of_the_search": "120 of these molecules, of up to 25 atoms, were drawn at random and calculated again from other starts, with twice the search. Of 63 main-group ones, 59 kept their ionisation energies and adiabatic affinity within 0.05 eV (about 0.5% of an ionisation energy), and in 1 a value changed by over 0.2 eV or only one search found the ion. Of 57 with a transition metal, 54 kept their ionisation energies and adiabatic affinity within 0.05 eV (about 0.5% of an ionisation energy), and in none a value changed by over 0.2 eV or only one search found the ion.", "check_in_a_second_code": "Psi4 1.11 repeated ωB97M-V's single points for 56 small molecules drawn at random, from its own first guess and with no search for the electronic state. Of 99 adiabatic ionisation energies and affinities, 88 agree within 0.02 eV (about 0.2% of an ionisation energy, or 1% of an affinity), and 9 differ by over 0.1 eV. In 8 of those Psi4's total energies are the higher, as they would be if it stopped in a higher state. The median difference is 0.3 meV. ", "doubts": ["Some of these results are doubtful; see the notes after them."], "ionisation": {"vertical_ionisation_energy": {"eV": {"ωB97M-V": 8.55, "PBE0-D3(BJ)": 8.5, "r²SCAN-D4": 8.42, "B2GP-PLYP-D3(BJ)": 8.62, "CCSD(T)": 8.45}, "agreement": "They agree on its sign, and span 0.20 eV (2% of ωB97M-V's).", "of_which_eV": {"spin–orbit": -0.21}}, "adiabatic_ionisation_energy": {"eV": {"ωB97M-V": 8.07, "PBE0-D3(BJ)": 8.01, "r²SCAN-D4": 7.95, "B2GP-PLYP-D3(BJ)": 8.02, "CCSD(T)": 7.98}, "agreement": "They agree on its sign, and span 0.12 eV (1% of ωB97M-V's).", "of_which_eV": {"zero-point": 0.01, "spin–orbit": -0.1}}, "the_ion's_relaxation_from_the_neutral's_structure_in_ωB97M-V_eV": -0.6, "the_orbital_that_is_emptied_in_ωB97M-V": {"percent_on": {"Pt 5d": 65, "O 2p": 29}, "rms_radius_Å": 1.5, "note": "One of the two states is a broken-symmetry singlet, which can make this orbital too local.", "without_that_electron_it_is_a": "singlet"}}, "attachment": {"vertical_electron_affinity": {"eV": {"ωB97M-V": 1.33, "PBE0-D3(BJ)": 1.48, "r²SCAN-D4": 1.67, "B2GP-PLYP-D3(BJ)": 1.53, "CCSD(T)": 1.6}, "agreement": "They agree on its sign, and span 0.34 eV (26% of ωB97M-V's).", "of_which_eV": {"spin–orbit": 0.01}}, "adiabatic_electron_affinity": {"the_ion_is": "rearranged", "eV": {"ωB97M-V": 1.93, "PBE0-D3(BJ)": 2.07, "r²SCAN-D4": 2.18, "B2GP-PLYP-D3(BJ)": 2.29, "CCSD(T)": 2.28}, "agreement": "They agree on its sign, and span 0.36 eV (19% of ωB97M-V's).", "of_which_eV": {"zero-point": 0.0, "spin–orbit": 0.06}}, "anion's_vertical_detachment_energy": {"the_ion_is": "rearranged", "eV": {"ωB97M-V": 2.48, "PBE0-D3(BJ)": 2.6, "r²SCAN-D4": 2.76, "B2GP-PLYP-D3(BJ)": 2.83, "CCSD(T)": 2.9}, "agreement": "They agree on its sign, and span 0.42 eV (17% of ωB97M-V's).", "of_which_eV": {"spin–orbit": -0.13}}, "the_ion's_relaxation_from_the_neutral's_structure_in_ωB97M-V_eV": -0.55, "the_extra_electron's_orbital_in_the_relaxed_anion_in_ωB97M-V": {"percent_on": {"Pt 6s": 50, "Pt 5d": 44}, "rms_radius_Å": 1.6, "without_that_electron_it_is_a": "doublet"}, "notes": ["Pt(OAc)⁻ has 1 stretched or broken Pt–O bond (4.05 Å).", "A spectrum is unlikely to show the adiabatic value, since that form is so unlike the neutral, and a barrier may lie between them.", "In the search's def2-SVP, the lowest form with the neutral's bonds is a triplet 0.4 eV higher, which may not be a minimum."]}, "breaking": {"a_threshold_is": "The least energy that an electron has to bring, for two parts at rest in their lowest forms. An ion can appear later than that, since no barrier or rate of breaking is calculated, and attachment happens only at the molecule's resonances, which aren't calculated either. A negative threshold means that the step gives out energy. To break a bond into neutrals or an ion pair, an electron usually has to excite the molecule first, which can take several eV more than the energy given. Only the breaks that are listed were calculated, and another, such as one within a ligand or the loss of H2 or HX, may need less.", "breaks": [{"parts": [{"species": "Pt", "name": "platinum atom", "spins": {"Pt": "triplet", "Pt⁺": "doublet", "Pt⁻": "doublet"}, "in_ωB97M-V_eV": {"adiabatic ionisation energy": 8.66, "adiabatic electron affinity": 1.74}}, {"species": "OAc", "name": "the neutral radical of the acetato ligand", "spins": {"OAc": "doublet", "OAc⁺": "singlet", "OAc⁻": "singlet"}, "in_ωB97M-V_eV": {"adiabatic ionisation energy, to OAc⁺ (rearranged)": 7.61, "adiabatic electron affinity": 3.23}, "notes": ["OAc⁺ has 1 stretched or broken C–C bond (2.47 Å) and 1 new C–O contact at a bonding distance (1.56 Å).", "In the search's def2-SVP, the lowest form with the neutral's bonds is a triplet 3.3 eV higher, which may not be a minimum."]}], "thresholds": [{"bond dissociation energy at 0 K": "Pt(OAc) → Pt + OAc", "eV": {"ωB97M-V": 3.07, "PBE0-D3(BJ)": 2.84, "r²SCAN-D4": 2.91, "B2GP-PLYP-D3(BJ)": 2.92, "CCSD(T)": 3.06}, "agreement": "They agree on its sign, and span 0.23 eV (7% of ωB97M-V's).", "of_which_eV": {"zero-point": -0.1, "spin–orbit": -0.21}}, {"dissociative ionisation": "e⁻ + Pt(OAc) → Pt⁺ + OAc + 2 e⁻", "eV": {"ωB97M-V": 11.73, "PBE0-D3(BJ)": 11.82, "r²SCAN-D4": 12.1, "B2GP-PLYP-D3(BJ)": 11.84, "CCSD(T)": 11.92}, "agreement": "They agree on its sign, and span 0.37 eV (3% of ωB97M-V's).", "of_which_eV": {"zero-point": -0.1, "spin–orbit": -0.31}, "dissociation_energy_of_Pt(OAc)⁺_into_these_in_ωB97M-V_eV": 3.66}, {"dissociative ionisation": "e⁻ + Pt(OAc) → Pt + OAc⁺ (rearranged) + 2 e⁻", "eV": {"ωB97M-V": 10.68, "PBE0-D3(BJ)": 10.71, "r²SCAN-D4": 10.93, "B2GP-PLYP-D3(BJ)": 10.54, "CCSD(T)": 10.71}, "agreement": "They agree on its sign, and span 0.39 eV (4% of ωB97M-V's).", "of_which_eV": {"zero-point": 0.0, "spin–orbit": -0.21}, "dissociation_energy_of_Pt(OAc)⁺_into_these_in_ωB97M-V_eV": 2.61}, {"dissociative attachment": "e⁻ + Pt(OAc) → Pt⁻ + OAc", "eV": {"ωB97M-V": 1.33, "PBE0-D3(BJ)": 0.94, "r²SCAN-D4": 0.83, "B2GP-PLYP-D3(BJ)": 0.95, "CCSD(T)": 0.93}, "agreement": "They agree on its sign, and span 0.50 eV (38% of ωB97M-V's).", "of_which_eV": {"zero-point": -0.1, "spin–orbit": -0.25}, "dissociation_energy_of_Pt(OAc)⁻_into_these_in_ωB97M-V_eV": 3.26}, {"dissociative attachment": "e⁻ + Pt(OAc) → Pt + OAc⁻", "eV": {"ωB97M-V": -0.16, "PBE0-D3(BJ)": -0.18, "r²SCAN-D4": 0.05, "B2GP-PLYP-D3(BJ)": -0.24, "CCSD(T)": -0.19}, "agreement": "They leave its sign open, as one is within 0.05 eV of zero, and span 0.29 eV (181% of ωB97M-V's).", "of_which_eV": {"zero-point": -0.07, "spin–orbit": -0.21}, "dissociation_energy_of_Pt(OAc)⁻_into_these_in_ωB97M-V_eV": 1.77}, {"ion pair": "e⁻ + Pt(OAc) → Pt⁺ + OAc⁻ + e⁻", "eV": {"ωB97M-V": 8.5, "PBE0-D3(BJ)": 8.81, "r²SCAN-D4": 9.23, "B2GP-PLYP-D3(BJ)": 8.68, "CCSD(T)": 8.67}, "agreement": "They agree on its sign, and span 0.73 eV (9% of ωB97M-V's).", "of_which_eV": {"zero-point": -0.07, "spin–orbit": -0.31}}]}], "notes": ["In ωB97M-V the lowest dissociative ionisation here is e⁻ + Pt(OAc) → Pt + OAc⁺ (rearranged) + 2 e⁻, at 10.68 eV. It's the lowest in the other methods too.", "Of the thresholds given, the lowest whose ion keeps its own bonds is e⁻ + Pt(OAc) → Pt⁺ + OAc + 2 e⁻, at 11.73 eV.", "In ωB97M-V the lowest dissociative attachment here is e⁻ + Pt(OAc) → Pt + OAc⁻, at -0.16 eV. It's the lowest in the other methods too."]}, "structures": [{"species": "Pt(OAc)", "spin": "doublet", "⟨S²⟩_in_ωB97M-V": 0.77, "in_ωB97X-D3(BJ)": {"parts": [{"part": "Pt", "count": 1, "Hirshfeld_charge_e": 0.27, "Hirshfeld_spin": 0.81}, {"part": "OAc", "count": 1, "distances_Å": {"Pt–O": [2.154, 2.155]}, "Hirshfeld_charge_e": -0.28, "Hirshfeld_spin": 0.19}], "angles_degrees": {"O–Pt–O": [61]}, "zero_point_energy_eV": 1.387, "harmonic_wavenumbers_cm⁻¹": "31 139 151 316 453 622 706 974 1032 1078 1393 1462 1481 1534 1558 3088 3164 3194", "atoms_Å": "Pt 0.000 0.000 0.000; O 0.223 0.492 -2.086; C 1.457 0.209 -2.026; C 2.338 0.369 -3.229; O 1.938 -0.188 -0.923; H 3.169 -0.333 -3.182; H 1.758 0.227 -4.140; H 2.740 1.385 -3.226"}}, {"species": "Pt(OAc)⁺", "spin": "singlet", "spins_relaxed": ["singlet", "triplet", "quintet"], "starts_relaxed": {"by the learned potential": 32, "by DFT": 7}, "in_ωB97X-D3(BJ)": {"parts": [{"part": "Pt", "count": 1, "Hirshfeld_charge_e": 0.76}, {"part": "OAc", "count": 1, "distances_Å": {"Pt–O": [1.959, 1.959]}, "Hirshfeld_charge_e": 0.24}], "angles_degrees": {"O–Pt–O": [66]}, "zero_point_energy_eV": 1.4, "harmonic_wavenumbers_cm⁻¹": "66 160 298 417 550 601 769 987 998 1065 1371 1400 1455 1472 1560 3073 3155 3194", "atoms_Å": "Pt 0.000 0.000 0.000; O 0.123 0.483 -1.895; C 1.383 0.213 -1.924; C 2.242 0.372 -3.103; O 1.790 -0.195 -0.772; H 3.082 -0.320 -3.044; H 1.655 0.218 -4.010; H 2.626 1.398 -3.102"}}, {"species": "Pt(OAc)⁻", "spin": "singlet", "spins_relaxed": ["singlet", "triplet"], "electronic_energies_of_other_low_spins_over_this_one_eV": {"triplet": {"ωB97M-V": 0.37, "PBE0-D3(BJ)": 0.4, "r²SCAN-D4": 0.34, "B2GP-PLYP-D3(BJ)": 0.57}}, "starts_relaxed": {"by the learned potential": 28, "by DFT": 7}, "in_ωB97X-D3(BJ)": {"parts": [{"part": "Pt", "count": 1, "Hirshfeld_charge_e": -0.38}, {"part": "OAc", "count": 1, "distances_Å": {"Pt–O": [1.963, 4.054]}, "Hirshfeld_charge_e": -0.62}], "angles_degrees": {"O–Pt–O": [15]}, "zero_point_energy_eV": 1.383, "harmonic_wavenumbers_cm⁻¹": "100 118 165 335 476 602 708 953 1027 1066 1348 1411 1460 1470 1707 3066 3148 3154", "atoms_Å": "Pt 0.000 0.000 0.000; O -3.130 2.531 -0.480; C -2.443 1.539 -0.246; C -3.105 0.237 0.186; O -1.150 1.551 -0.353; H -2.700 -0.075 1.150; H -4.186 0.377 0.244; H -2.852 -0.552 -0.525"}}], "notes_on_the_results": {"doubts": ["ωB97M-V is 0.42 eV from CCSD(T) for the anion's vertical detachment energy (and over 0.35 eV for 1 threshold), so the main value is unsure.", "The spin–orbit shift, which is only rough for a transition metal's ions, is 0.31 eV for e⁻ + Pt(OAc) → Pt⁺ + OAc + 2 e⁻ (and over 0.3 eV for 1 more threshold).", "The singlet of Pt lies too close to its triplet to be sure of its spin.", "In ωB97M-V, Pt(OAc)⁺ at the neutral's structure is a mixture of spins (⟨S²⟩ is 0.31, against 0.00 for a pure singlet), and no energy is corrected for that."]}, "run_times": ["ωB97X-D3(BJ) relaxations of a neutral species, with its vibrations, and its single points in four functionals and with spin–orbit coupling, and its ions at that structure, its Hartree–Fock orbitals and its dipole in small fields, in PySCF (8 atoms): 915 s on 8 vCPUs (AMD EPYC).", "CCSD(T) in a quadruple-zeta basis, in PySCF, 6 runs (8 atoms): 347 to 1,473 s each on 16 vCPUs (AMD EPYC).", "search over the ions' shapes, conformers and spins, with the learned potential OrbMol-v2, 2 runs (7 to 8 atoms): 41 to 53 s each on 4 vCPUs (AMD EPYC).", "ωB97X-D3(BJ) relaxations of a cation, with its vibrations, and its single points in four functionals and with spin–orbit coupling, in PySCF (8 atoms): 648 s on 8 vCPUs (Intel Xeon).", "ωB97X-D3(BJ) relaxations of an anion, with its vibrations, and its single points in four functionals and with spin–orbit coupling, in PySCF (8 atoms): 815 s on 8 vCPUs (Intel Xeon).", "ωB97X-D3(BJ) relaxations of a neutral species, with its vibrations, and its single points in four functionals and with spin–orbit coupling, and its ions at that structure, its Hartree–Fock orbitals and its dipole in small fields, in PySCF, 2 runs (1 to 7 atoms): 204 to 346 s each on 4 vCPUs (AMD EPYC).", "CCSD(T) in a quadruple-zeta basis, in PySCF, 3 runs (1 atoms): 89 to 94 s each on 4 vCPUs (AMD EPYC).", "ωB97X-D3(BJ) relaxations of a cation, with its vibrations, and its single points in four functionals and with spin–orbit coupling, in PySCF, 2 runs (1 to 7 atoms): 109 to 206 s each on 4 vCPUs (AMD EPYC).", "ωB97X-D3(BJ) relaxations of an anion, with its vibrations, and its single points in four functionals and with spin–orbit coupling, in PySCF, 2 runs (1 to 7 atoms): 114 to 265 s each on 4 vCPUs (AMD EPYC).", "CCSD(T) in a quadruple-zeta basis, in PySCF, 3 runs (7 atoms): 28 to 250 s each on 8 vCPUs (AMD EPYC).", "a repeat of two charges' ωB97M-V single points, for the orbital between them, in PySCF (8 atoms): 101 s on 8 vCPUs (AMD EPYC)."]}